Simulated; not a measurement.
{"formula": "PdNpBr6", "space_group": "C2/m", "property": "relaxed structure and formation energy", "method": {"name": "r²SCAN+rVV10", "program": "dft", "known_error": "On compounds of Pa to Cm in our tests, with or without rVV10, it missed over 50 measured formation enthalpies by 0.07 to 0.08 eV per atom and 147 volumes by 2.2% on average."}, "notes": ["DFT took every step of the relaxation. No distortion of lower symmetry was looked for, except any that an order of spins or orbitals brings, so the crystal may be unstable against one.", "The values with spin–orbit coupling rest on a further run, with no atom moved and the spins started along c. All the others leave it out. With Pa to Cm we haven't tested the coupling's effect on the formation energy against measurement, and it can differ much between functionals and between programs.", "The hull is built from a list of measured and predicted phases of these elements, in the same method. Most of those were relaxed by a learned potential and then loosely by DFT, which in a few left the potential's cell as it was.", "In our tests the cohesive energies of 22 transition metals missed by 0.4 eV per atom on average, and a compound carries its elements' errors in proportion.", "In our tests the cohesive energies of Th to Cm missed by up to 1 eV per atom.", "A label such as Br1 counts that element's sites, in the structure's order.", "Our list of phases has no other structure of this formula, so none was compared.", "A partly filled 5f shell has several states in r²SCAN, and a calculation can end in one that is up to 0.1 eV per atom above the lowest, with another gap and another ranking of the magnetic orders.", "The moments on neptunium are the spins alone, without the orbital moment, which opposes the spin and is usually as large or larger. The real moments on neptunium, and their order, may be quite different, or they may vanish.", "Neptunium has no stable isotope, so this crystal is radioactive.", "Its gap is called direct or indirect in the zone of the magnetic cell, which is twice as large as the crystal's primitive cell and folds its bands. r²SCAN puts the filled 5f levels of neptunium too high and the empty ones too low, so the real gap may be much wider than r²SCAN's, as it was by 1.5 to 2 eV in our tests of three dioxides.", "r²SCAN+rVV10 can choose the wrong magnetic order, or give one to a crystal that really has none."], "caution": "Some of these results are doubtful; see the notes after them.", "structure": {"cell": {"a": 6.981, "b": 11.13, "c": 7.602, "beta": 122.19}, "sites": [["Pd", "2a", 0, 0, 0], ["Np", "2c", 0, 0, 0.5], ["Br", "4i", 0.4527, 0, 0.7295], ["Br", "8j", -0.0114, 0.1648, 0.7753]], "relaxed_in": "r²SCAN+rVV10", "before_relaxation": {"source": "a calculated one from the Alexandria database", "space_group": "C2/m", "cell": {"a": 7.681, "b": 12.03, "c": 7.52, "beta": 119.08}, "sites": [["Pd", "2a", 0, 0, 0], ["Np", "2c", 0, 0, 0.5], ["Br", "4i", 0.3971, 0, 0.6978], ["Br", "8j", 0.0018, 0.1557, 0.7785]]}}, "values": {"formation_energy_eV_per_atom": -1.132, "energy_above_hull_meV_per_atom": 22, "cohesive_energy_eV_per_atom": 3.41, "band_gap_eV": 1.07, "gap_is_direct": true, "least_direct_gap_eV": 1.07, "density_g_per_cm3": 5.47, "volume_Å3_per_atom": 31.24, "magnetic_order": "antiferromagnetic", "kind_of_order_is_decided_in_this_method": true, "net_moment_μB_per_formula_unit": 0.0, "formation_energy_with_spin_orbit_eV_per_atom": -1.126, "band_gap_with_spin_orbit_eV": 1.0, "dimensions_of_bonding": 1, "is_polar": false, "nearest_neighbours_Å": {"Pd–Br": 2.48, "Np–Br": 2.68}, "neighbours": {"Pd": "6 Br (4 at 2.48 and 2 at 3.23 Å) [PdBr₄ square, angles 85 to 95°]", "Np": "6 Br (2 at 2.68 and 4 at 2.82 Å) [NpBr₆ octahedron, angles 81 to 99°]", "Br1": "1 Np at 2.68 Å and 1 Pd at 3.23 Å", "Br2": "1 Pd at 2.48 Å and 1 Np at 2.82 Å"}, "shortest_distances_of_other_pairs_Å": {"Pd–Np": 3.8}, "lowest_mixture_of_other_formulas": [{"formula": "Pd3Br8", "space_group": "P4_32_12", "share_of_atoms": 0.458, "formation_energy_eV_per_atom": -0.371, "structure_is_by_analogy": true}, {"formula": "NpBr3", "space_group": "P6_3/m", "share_of_atoms": 0.333, "formation_energy_eV_per_atom": -1.952, "structure_is_from": "the Materials Project"}, {"formula": "NpBr4", "space_group": "I4_1/a", "share_of_atoms": 0.208, "formation_energy_eV_per_atom": -1.599, "structure_is_by_analogy": true}], "energy_above_that_mixture_meV_per_atom": 22}, "notes_on_the_results": {"notes": ["Through its 6 Br, Pd shares edges with 2 Np, and corners with 2 Np. Through its 6 Br, Np shares edges with 2 Pd, and corners with 2 Pd.", "The strongest bonds, judged by their lengths, form chains, and the shortest contact between those is Pd–Br at 3.23 Å.", "Started from a learned potential's guess instead, DFT relaxes the crystal into another form, which isn't clearly lower.", "The formation energy is relative to fcc Pd (ferromagnetic in r²SCAN+rVV10, unlike the real metal; the moments lower that metal by about 10 meV per Pd atom), α-Np and solid Br₂."]}, "run_times": {"relaxation_and_ground_state": ["The learned potential PET-OMat, first guess at the structure, which DFT may not use (8 atoms): 12 s on 4 vCPUs (AMD EPYC).", "r²SCAN+rVV10 single point, 17 runs: from 26 s (8 atoms, 3×3×3 k-mesh, light settings) to 2.8 min (8 atoms, 36 k-points, spin-polarised) on 4 vCPUs (Intel Xeon), summing to 20 min.", "r²SCAN+rVV10 single point, 11 runs (spin-polarised): from 17 s (16 atoms, 30 k-points, light settings) to 78 s (8 atoms, 192 k-points) on 16 vCPUs, summing to 8.6 min.", "r²SCAN+rVV10 relaxation, 11 runs (spin-polarised): from 22 s (8 atoms, 32 k-points, 2 steps) to 7.7 min (8 atoms, 60 k-points, 20 steps) on 16 vCPUs, summing to 21 min.", "r²SCAN+rVV10 single point with band energies, 4 runs (16 atoms, spin-polarised): from 58 s (18 k-points, bands at 9 k-points) to 96 s (96 k-points, bands at 50 k-points) on 16 vCPUs (Intel Xeon), summing to 5.0 min.", "r²SCAN+rVV10+SOC single point with band energies (16 atoms, 18 k-points, bands at 9 k-points): 3.6 min on 16 vCPUs (Intel Xeon).", "Together these used 12 vCPU-hours."]}}